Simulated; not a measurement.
{"formula": "MgMnInS4", "space_group": "Imma", "property": "plasma frequency and Fermi velocity", "method": {"name": "r²SCAN", "program": "The DFT code and BoltzTraP2 26.3.1", "known_error": "In our tests on 28 metals, its plasma frequencies missed the measured ones by 13% in the median and were mostly too high, most of all in the magnets Fe and FeSn, at 1.7 and 2.6 times the measured."}, "notes": ["BoltzTraP2 interpolated the bands from 125 irreducible k-points. The sums over the Fermi surface are at 300 K, without spin–orbit coupling. The plasma frequency is Drude's, unscreened. All electrons are taken to have one mean free path λ, which isn't calculated. Correlations that make electrons heavier are left out.", "These are the figures of the magnetic order that is given, and can change much with that order.", "The remaining notes are on the crystal's structure and ground state.", "Without a U, r²SCAN can turn an insulating sulfide or selenide with moments into a metal, as r²SCAN did GaV₄S₈ in our tests, though most such metals had no gap in HSE06 either.", "r²SCAN can give a metal moments that are too large, or that the real one lacks, and can choose the wrong order."], "values": {"plasma_frequency_eV": 1.51, "rms_fermi_velocity_1e5_m_per_s": 3.47, "resistivity_times_mean_free_path_1e-16_ohm_m2": 77.3, "lowest_plasma_frequency_eV": 1.27, "highest_plasma_frequency_eV": 1.79, "resistivity_times_mean_free_path_along_best_axis_1e-16_ohm_m2": 59.9, "resistivity_times_mean_free_path_along_worst_axis_1e-16_ohm_m2": 99.1, "spin_polarisation_of_current_percent": 100}, "structure": {"cell": {"a": 7.479, "b": 7.602, "c": 10.345}, "sites": [["Mg", "4e", 0, 0.25, 0.626], ["Mn", "4c", 0.25, 0.25, 0.25], ["In", "4a", 0, 0, 0], ["S", "8h", 0, 0.026, 0.2502], ["S", "8i", 0.2386, 0.25, 0.0163]], "relaxed_in": "r²SCAN", "starting_structure": "a calculated one from the Materials Project"}, "ground_state": {"method": "r²SCAN", "program": "dft", "energy_above_hull_meV_per_atom": 52, "magnetic_order": "ferromagnetic"}, "notes_on_the_results": {"notes": ["The plasma frequency is 1.79 eV along a, 1.42 along c and 1.27 along b, with a root mean square of 1.51.", "The resistivity times λ is 59.9 × 10⁻¹⁶ Ω m² along a, 83.4 along c and 99.1 along b, with a harmonic mean of 77.3.", "The mean plasma frequency is 1.51 eV for the majority spin and 0.00 eV for the minority spin, which add in squares. In these sums the two spins have 0.15 and 0.00 states per eV and atom. With one relaxation time, the current's spin polarisation is 100%, in favour of the majority spin."]}, "run_times": {"this_property": ["r²SCAN single point with band energies, 3 runs (14 atoms, 384 k-points, spin-polarised): from 24 s (bands at 125 k-points) to 59 s (bands at 320 k-points) on 16 vCPUs (AMD EPYC), summing to 1.8 min.", "BoltzTraP2, band interpolation and Boltzmann transport, 2 runs (14 atoms, 4 bands): 4 s (54 irreducible k-points) and 5 s (125 irreducible k-points) on 4 vCPUs.", "Together these used 30 vCPU-minutes."]}}